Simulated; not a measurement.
{"formula": "Sc4Zn2InGa", "space_group": "R-3m", "property": "magnetic ground state among collinear orders", "method": {"name": "r²SCAN", "program": "dft", "known_error": "On metals with no moment on V to Ni or in an f shell in our tests, it told rightly whether a magnet has a net moment or is an antiferromagnet in 4 of 7, gave moments to 7 of 18 that have no magnetic order, and made weak magnets' moments several times too large. Its competing phases and elements may have used any of our builds. Put on one zero, their energies agreed within 0.13 meV per atom in nine of ten, but about one magnetic run in fifty ended in another state."}, "structure": {"cell": {"a": 4.792, "c": 23.459}, "sites": [["Sc", "6c", 0, 0, 0.1293], ["Sc", "6c", 0, 0, 0.3796], ["Zn", "6c", 0, 0, 0.2529], ["In", "3a", 0, 0, 0], ["Ga", "3b", 0, 0, 0.5]], "relaxed_in": "r²SCAN", "starting_structure": "a calculated one from the Alexandria database"}, "values": {"magnetic_order": "none", "kind_of_order_is_decided_in_this_method": true, "net_moment_μB_per_formula_unit": 0.0}, "ground_state": {"method": "r²SCAN", "program": "dft", "energy_above_hull_meV_per_atom": 12}, "notes_on_the_results": {"notes": ["No lower state came from starting with parallel or opposed spins. The first, coarse run had moments, which died in the relaxation."]}}